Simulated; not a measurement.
{"series": "Ions by the loss of Cl from SiCl₄₋ₙ(OMe)ₙ, in the gas", "what_changes": "the number of Cl ligands that OMe replaces, n", "about": "These values are gathered from the members' own records, and the series may have further members that aren't given here. A pair of members is compared in the methods that have both. The methods disagree on it if two put it in opposite orders, each by more than any stated margin, and it's otherwise too close to tell if one is within that margin. Signs are counted likewise. A percentage is null where the mean size is within the margin. Agreement between methods doesn't show that they're right.", "quantities": [{"quantity": "the threshold at 0 K of dissociative attachment, with the electron on what is lost, in eV", "methods_and_checks": ["A threshold is the least energy that an electron has to bring for the parts at rest, with no barrier or resonance calculated, and a negative one means that the step gives out energy. Single points in PySCF, in a triple-zeta basis with diffuse functions (quadruple zeta for CCSD(T)), on ωB97X-D3(BJ) structures, with a shared spin–orbit shift and, unless the value is vertical, zero-point energy. A member may never have been made. Each ion has the lowest form that any start reached. Other isomers weren't searched for, and may lie lower. Thresholds of attachment aren't checked against measurements."], "members": [{"member": "e⁻ + SiCl4 → SiCl3 + Cl⁻", "ωB97M-V": 1.15, "PBE0-D3(BJ)": 1.03, "r²SCAN-D4": 0.96, "B2GP-PLYP-D3(BJ)": 1.08, "CCSD(T)": 1.16}, {"member": "e⁻ + SiCl3(OMe) → SiCl2(OMe) + Cl⁻", "ωB97M-V": 1.31, "PBE0-D3(BJ)": 1.18, "r²SCAN-D4": 1.11, "B2GP-PLYP-D3(BJ)": 1.24, "CCSD(T)": 1.31}, {"member": "e⁻ + SiCl(OMe)3 → Si(OMe)3 + Cl⁻", "ωB97M-V": 1.68, "PBE0-D3(BJ)": 1.53, "r²SCAN-D4": 1.46, "B2GP-PLYP-D3(BJ)": 1.6, "CCSD(T)": 1.66}], "agreement": {"margin": 0.05, "all methods": {"on_each_member's_sign": {"agree": 3, "disagree": 0}, "on_each_pair's_order": {"agree": 3, "disagree": 0}}, "PBE0-D3(BJ) against ωB97M-V": {"on_each_member's_sign": {"agree": 3, "disagree": 0}, "on_each_pair's_order": {"agree": 3, "disagree": 0}, "mean_difference": -0.133, "mean_absolute_difference_as_percent_of_the_mean_size": 9.7, "mean_absolute_difference_in_changes_between_members_as_percent_of_their_mean_size": 5.7}, "r²SCAN-D4 against ωB97M-V": {"on_each_member's_sign": {"agree": 3, "disagree": 0}, "on_each_pair's_order": {"agree": 3, "disagree": 0}, "mean_difference": -0.203, "mean_absolute_difference_as_percent_of_the_mean_size": 14.7, "mean_absolute_difference_in_changes_between_members_as_percent_of_their_mean_size": 5.7}, "B2GP-PLYP-D3(BJ) against ωB97M-V": {"on_each_member's_sign": {"agree": 3, "disagree": 0}, "on_each_pair's_order": {"agree": 3, "disagree": 0}, "mean_difference": -0.0733, "mean_absolute_difference_as_percent_of_the_mean_size": 5.3, "mean_absolute_difference_in_changes_between_members_as_percent_of_their_mean_size": 1.9}, "CCSD(T) against ωB97M-V": {"on_each_member's_sign": {"agree": 3, "disagree": 0}, "on_each_pair's_order": {"agree": 3, "disagree": 0}, "mean_difference": -0.00333, "mean_absolute_difference_as_percent_of_the_mean_size": 0.7, "mean_absolute_difference_in_changes_between_members_as_percent_of_their_mean_size": 5.7}}}, {"quantity": "the threshold at 0 K of dissociative ionisation, in eV", "methods_and_checks": ["A threshold is the least energy that an electron has to bring for the parts at rest, with no barrier or resonance calculated, and a negative one means that the step gives out energy. Single points in PySCF, in a triple-zeta basis with diffuse functions (quadruple zeta for CCSD(T)), on ωB97X-D3(BJ) structures, with a shared spin–orbit shift and, unless the value is vertical, zero-point energy. A member may never have been made. Each ion has the lowest form that any start reached. Other isomers weren't searched for, and may lie lower. The check that follows covers only the members that are marked as within it. On 16 measured thresholds of dissociative ionisation (of halomethanes, three hydrides and three carbonyls), ωB97M-V is off by a mean of 0.25 eV (2.1%), which passes the limit of 3% that was set beforehand, as do its trends."], "members": [{"member": "e⁻ + SiCl4 → SiCl3⁺ + Cl + 2 e⁻", "ωB97M-V": 12.49, "PBE0-D3(BJ)": 12.5, "r²SCAN-D4": 12.51, "B2GP-PLYP-D3(BJ)": 12.43, "CCSD(T)": 12.52}, {"member": "e⁻ + SiCl3(OMe) → SiCl2(OMe)⁺ + Cl + 2 e⁻", "ωB97M-V": 12.04, "PBE0-D3(BJ)": 12.05, "r²SCAN-D4": 12.06, "B2GP-PLYP-D3(BJ)": 11.95, "CCSD(T)": 12.05}, {"member": "e⁻ + SiCl(OMe)3 → Si(OMe)3⁺ + Cl + 2 e⁻", "ωB97M-V": 11.21, "PBE0-D3(BJ)": 11.22, "r²SCAN-D4": 11.25, "B2GP-PLYP-D3(BJ)": 11.09, "CCSD(T)": 11.21}], "agreement": {"margin": 0.05, "all methods": {"on_each_member's_sign": {"agree": 3, "disagree": 0}, "on_each_pair's_order": {"agree": 3, "disagree": 0}}, "PBE0-D3(BJ) against ωB97M-V": {"on_each_member's_sign": {"agree": 3, "disagree": 0}, "on_each_pair's_order": {"agree": 3, "disagree": 0}, "mean_difference": 0.01, "mean_absolute_difference_as_percent_of_the_mean_size": 0.1, "mean_absolute_difference_in_changes_between_members_as_percent_of_their_mean_size": 0.0}, "r²SCAN-D4 against ωB97M-V": {"on_each_member's_sign": {"agree": 3, "disagree": 0}, "on_each_pair's_order": {"agree": 3, "disagree": 0}, "mean_difference": 0.0267, "mean_absolute_difference_as_percent_of_the_mean_size": 0.2, "mean_absolute_difference_in_changes_between_members_as_percent_of_their_mean_size": 1.6}, "B2GP-PLYP-D3(BJ) against ωB97M-V": {"on_each_member's_sign": {"agree": 3, "disagree": 0}, "on_each_pair's_order": {"agree": 3, "disagree": 0}, "mean_difference": -0.09, "mean_absolute_difference_as_percent_of_the_mean_size": 0.8, "mean_absolute_difference_in_changes_between_members_as_percent_of_their_mean_size": 4.7}, "CCSD(T) against ωB97M-V": {"on_each_member's_sign": {"agree": 3, "disagree": 0}, "on_each_pair's_order": {"agree": 3, "disagree": 0}, "mean_difference": 0.0133, "mean_absolute_difference_as_percent_of_the_mean_size": 0.1, "mean_absolute_difference_in_changes_between_members_as_percent_of_their_mean_size": 2.3}}}, {"quantity": "the threshold at 0 K of dissociative attachment, with the electron on what remains, in eV", "methods_and_checks": ["A threshold is the least energy that an electron has to bring for the parts at rest, with no barrier or resonance calculated, and a negative one means that the step gives out energy. Single points in PySCF, in a triple-zeta basis with diffuse functions (quadruple zeta for CCSD(T)), on ωB97X-D3(BJ) structures, with a shared spin–orbit shift and, unless the value is vertical, zero-point energy. A member may never have been made. Each ion has the lowest form that any start reached. Other isomers weren't searched for, and may lie lower. Thresholds of attachment aren't checked against measurements."], "members": [{"member": "e⁻ + SiCl4 → SiCl3⁻ + Cl", "ωB97M-V": 1.71, "PBE0-D3(BJ)": 1.76, "r²SCAN-D4": 1.84, "B2GP-PLYP-D3(BJ)": 1.75, "CCSD(T)": 1.77}, {"member": "e⁻ + SiCl3(OMe) → SiCl2(OMe)⁻ + Cl", "ωB97M-V": 2.21, "PBE0-D3(BJ)": 2.26, "r²SCAN-D4": 2.35, "B2GP-PLYP-D3(BJ)": 2.26, "CCSD(T)": 2.27}, {"member": "e⁻ + SiCl(OMe)3 → Si(OMe)3⁻ + Cl", "ωB97M-V": 3.73, "PBE0-D3(BJ)": 3.75, "r²SCAN-D4": 3.81, "B2GP-PLYP-D3(BJ)": 3.81, "CCSD(T)": 3.75}], "agreement": {"margin": 0.05, "all methods": {"on_each_member's_sign": {"agree": 3, "disagree": 0}, "on_each_pair's_order": {"agree": 3, "disagree": 0}}, "PBE0-D3(BJ) against ωB97M-V": {"on_each_member's_sign": {"agree": 3, "disagree": 0}, "on_each_pair's_order": {"agree": 3, "disagree": 0}, "mean_difference": 0.04, "mean_absolute_difference_as_percent_of_the_mean_size": 1.6, "mean_absolute_difference_in_changes_between_members_as_percent_of_their_mean_size": 1.5}, "r²SCAN-D4 against ωB97M-V": {"on_each_member's_sign": {"agree": 3, "disagree": 0}, "on_each_pair's_order": {"agree": 3, "disagree": 0}, "mean_difference": 0.117, "mean_absolute_difference_as_percent_of_the_mean_size": 4.6, "mean_absolute_difference_in_changes_between_members_as_percent_of_their_mean_size": 3.0}, "B2GP-PLYP-D3(BJ) against ωB97M-V": {"on_each_member's_sign": {"agree": 3, "disagree": 0}, "on_each_pair's_order": {"agree": 3, "disagree": 0}, "mean_difference": 0.0567, "mean_absolute_difference_as_percent_of_the_mean_size": 2.2, "mean_absolute_difference_in_changes_between_members_as_percent_of_their_mean_size": 2.0}, "CCSD(T) against ωB97M-V": {"on_each_member's_sign": {"agree": 3, "disagree": 0}, "on_each_pair's_order": {"agree": 3, "disagree": 0}, "mean_difference": 0.0467, "mean_absolute_difference_as_percent_of_the_mean_size": 1.8, "mean_absolute_difference_in_changes_between_members_as_percent_of_their_mean_size": 2.0}}}]}